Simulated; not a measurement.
{"formula": "Pd8Au2Ge", "space_group": "C2/m", "property": "plasma frequency and Fermi velocity", "method": {"name": "r²SCAN", "program": "The DFT code and BoltzTraP2 26.3.1", "known_error": "In our tests on 28 metals, its plasma frequencies missed the measured ones by 13% in the median and were mostly too high, most of all in the magnets Fe and FeSn, at 1.7 and 2.6 times the measured."}, "notes": ["BoltzTraP2 interpolated the bands from 7326 irreducible k-points. The sums over the Fermi surface are at 300 K, without spin–orbit coupling. The plasma frequency is Drude's, unscreened. All electrons are taken to have one mean free path λ, which isn't calculated. Correlations that make electrons heavier are left out."], "values": {"plasma_frequency_eV": 3.26, "rms_fermi_velocity_1e5_m_per_s": 3.16, "resistivity_times_mean_free_path_1e-16_ohm_m2": 18.4, "lowest_plasma_frequency_eV": 2.51, "highest_plasma_frequency_eV": 3.99, "resistivity_times_mean_free_path_along_best_axis_1e-16_ohm_m2": 14.3, "resistivity_times_mean_free_path_along_worst_axis_1e-16_ohm_m2": 22.5}, "structure": {"cell": {"a": 14.199, "b": 4.22, "c": 5.734, "beta": 99.43}, "sites": [["Pd", "4i", 0.0875, 0, 0.4275], ["Pd", "4i", 0.1645, 0, 0.9041], ["Pd", "4i", 0.3512, 0, 0.8184], ["Pd", "4i", 0.465, 0, 0.2543], ["Au", "4i", 0.2789, 0, 0.3514], ["Ge", "2a", 0, 0, 0]], "relaxed_in": "r²SCAN", "starting_structure": "a calculated one from the Alexandria database"}, "ground_state": {"method": "r²SCAN", "program": "dft", "energy_above_hull_meV_per_atom": 25, "magnetic_order": "none"}, "notes_on_the_results": {"notes": ["The plasma frequency is 3.99 eV at 6° from [101], 3.12 at 20° from c and 2.51 along b, with a root mean square of 3.26. On their own k-mesh, these sums have 0.63 states per eV and atom at the Fermi level.", "The resistivity times λ is 14.3 × 10⁻¹⁶ Ω m² at 17° from the normal to the bc plane, 20.6 at 17° from c and 22.5 along b, with a harmonic mean of 18.4."]}, "run_times": {"this_property": ["r²SCAN single point with band energies, 20 runs (11 atoms, 288 k-points): from 14 s (bands at 148 k-points) to 41 s (bands at 827 k-points) on 16 vCPUs (AMD EPYC), summing to 9.5 min.", "BoltzTraP2, band interpolation and Boltzmann transport, 4 runs (11 atoms): from 6 s (7 bands, 148 irreducible k-points) to 32 s (9 bands, 2,482 irreducible k-points) on 4 vCPUs (Intel Xeon), summing to 56 s.", "BoltzTraP2, band interpolation and Boltzmann transport (11 atoms, 9 bands, 7,326 irreducible k-points): 3.1 min on 32 vCPUs (AMD EPYC).", "Together these used 4.2 vCPU-hours."]}}